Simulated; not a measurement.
{"formula": "MgZrSb2", "space_group": "Imm2", "property": "plasma frequency and Fermi velocity", "method": {"name": "r²SCAN+rVV10", "program": "The DFT code and BoltzTraP2 26.3.1", "known_error": "In our tests on 28 metals, its plasma frequencies missed the measured ones by 13% in the median and were mostly too high, most of all in the magnets Fe and FeSn, at 1.7 and 2.6 times the measured."}, "notes": ["BoltzTraP2 interpolated the bands from 1151 irreducible k-points. The sums over the Fermi surface are at 300 K, without spin–orbit coupling. The plasma frequency is Drude's, unscreened. All electrons are taken to have one mean free path λ, which isn't calculated. Correlations that make electrons heavier are left out."], "structure": {"cell": {"a": 4.081, "b": 13.472, "c": 7.484}, "sites": [["Mg", "4d", 0, 0.1213, 0], ["Zr", "4d", 0, 0.3717, 0.0147], ["Sb", "2a", 0, 0, 0.3461], ["Sb", "2b", 0, 0.5, 0.3281], ["Sb", "4d", 0, 0.2544, 0.6805]], "relaxed_in": "r²SCAN+rVV10", "starting_structure": "a calculated one from the Alexandria database"}, "values": {"plasma_frequency_eV": 2.32, "rms_fermi_velocity_1e5_m_per_s": 4.98, "resistivity_times_mean_free_path_1e-16_ohm_m2": 48.9, "lowest_plasma_frequency_eV": 1.95, "highest_plasma_frequency_eV": 2.62, "resistivity_times_mean_free_path_along_best_axis_1e-16_ohm_m2": 39.2, "resistivity_times_mean_free_path_along_worst_axis_1e-16_ohm_m2": 67.5}, "ground_state": {"method": "r²SCAN+rVV10", "program": "dft", "energy_above_hull_meV_per_atom": 62, "magnetic_order": "none"}, "notes_on_the_results": {"notes": ["The plasma frequency is 2.62 eV along a, 2.35 along c and 1.95 along b, with a root mean square of 2.32. On their own k-mesh, these sums have 0.21 states per eV and atom at the Fermi level.", "The resistivity times λ is 39.2 × 10⁻¹⁶ Ω m² along a, 47.7 along c and 67.5 along b, with a harmonic mean of 48.9."]}, "run_times": {"this_property": ["r²SCAN+rVV10 single point with band energies, 7 runs (8 atoms, 240 k-points): from 7 s (bands at 77 k-points) to 33 s (bands at 1,151 k-points) on 16 vCPUs, summing to 2.3 min.", "BoltzTraP2, band interpolation and Boltzmann transport, 4 runs (8 atoms, 5 bands): from 2 s (77 irreducible k-points) to 6 s (1,151 irreducible k-points) on 4 vCPUs (Intel Xeon), summing to 14 s.", "Together these used 37 vCPU-minutes."]}}